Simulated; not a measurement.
{"formula": "Lu3Cu3Ga8", "space_group": "Immm", "property": "relaxed structure and formation energy", "method": {"name": "r²SCAN", "program": "dft", "known_error": "On alloys and other crystals with few anions or none in our tests, it missed measured formation enthalpies by 0.05 eV per atom and volumes by 1.5% on average. Its competing phases and elements may have used any of our builds. Put on one zero, their energies agreed within 0.13 meV per atom in nine of ten, but about one magnetic run in fifty ended in another state."}, "notes": ["A learned potential took the relaxation's first steps, and DFT finished it. No distortion of lower symmetry was looked for, except any that an order of spins or orbitals brings, so the crystal may be unstable against one.", "The hull is built from a list of measured and predicted phases of these elements, in the same method. Most of those were relaxed by a learned potential and then loosely by DFT, which in a few left the potential's cell as it was.", "In our tests the cohesive energies of 22 transition metals missed by 0.4 eV per atom on average, and a compound carries its elements' errors in proportion.", "The states at the Fermi level are averaged over about 0.1 eV.", "A label such as Lu1 counts that element's sites, in the structure's order.", "The formation energy is relative to hcp Lu (ferromagnetic in r²SCAN, unlike the real metal; the moments lower that metal by about 25 meV per Lu atom), fcc Cu and α-Ga.", "Our list of phases has no other structure of this formula, so none was compared."], "structure": {"cell": {"a": 4.152, "b": 9.309, "c": 12.066}, "sites": [["Lu", "2a", 0, 0, 0], ["Lu", "4i", 0, 0, 0.3024], ["Cu", "2d", 0.5, 0, 0.5], ["Cu", "4h", 0, 0.1851, 0.5], ["Ga", "8l", 0, 0.2903, 0.1304], ["Ga", "8l", 0, 0.3654, 0.3463]], "relaxed_in": "r²SCAN", "before_relaxation": {"source": "a calculated one from the Materials Project", "space_group": "Immm", "cell": {"a": 4.224, "b": 9.492, "c": 12.183}, "sites": [["Lu", "2a", 0, 0, 0], ["Lu", "4i", 0, 0, 0.3094], ["Cu", "2d", 0.5, 0, 0.5], ["Cu", "4h", 0, 0.1968, 0.5], ["Ga", "8l", 0, 0.2884, 0.1314], ["Ga", "8l", 0, 0.3681, 0.3431]]}}, "values": {"formation_energy_eV_per_atom": -0.473, "energy_above_hull_meV_per_atom": 1, "cohesive_energy_eV_per_atom": 3.86, "band_gap_eV": 0.0, "states_at_fermi_level_per_eV_per_atom": 0.29, "unenhanced_sommerfeld_coefficient_mJ_per_K2_per_mol_of_atoms": 0.68, "density_g_per_cm3": 9.07, "volume_Å3_per_atom": 16.66, "magnetic_order": "none", "dimensions_of_bonding": 3, "is_polar": false, "nearest_neighbours_Å": {"Cu–Ga": 2.5, "Lu–Cu": 2.94, "Lu–Ga": 2.96}, "neighbours": {"Lu1": "12 Ga (8 at 3.05 and 4 at 3.13 Å), 4 Cu at 3.59 Å and 2 Lu at 3.65 Å", "Lu2": "4 Cu (2 at 2.94 and 2 at 3.16 Å), 12 Ga (8 at 2.96 to 3.02 and 4 at 3.41 to 3.44 Å) and 1 Lu at 3.65 Å", "Cu1": "4 Ga at 2.51 Å, 4 Cu at 2.70 Å and 4 Lu at 3.16 Å", "Cu2": "6 Ga (2 at 2.50 and 4 at 2.62 Å), 2 Cu at 2.70 Å and 2 Lu at 2.94 Å", "Ga1": "3 Cu (1 at 2.51 and 2 at 2.62 Å), 3 Ga (2 at 2.55 and 1 at 2.70 Å) and 4 Lu (2 at 2.96, 1 at 3.13 and 1 at 3.41 Å) [1 more Ga at 3.15 Å]", "Ga2": "1 Cu at 2.50 Å, 4 Ga (1 at 2.51, 2 at 2.55 and 1 at 2.70 Å) and 5 Lu (2 at 3.02, 2 at 3.05 and 1 at 3.44 Å)"}, "lowest_mixture_of_other_formulas": [{"formula": "LuCuGa3", "space_group": "I4mm", "share_of_atoms": 0.595, "formation_energy_eV_per_atom": -0.451, "structure_is_by_analogy": true}, {"formula": "Lu3Cu4Ga7", "space_group": "C2/m", "share_of_atoms": 0.333, "formation_energy_eV_per_atom": -0.48, "structure_is_by_analogy": true}, {"formula": "LuGa2", "space_group": "P6/mmm", "share_of_atoms": 0.071, "formation_energy_eV_per_atom": -0.636, "structure_is_by_analogy": true}], "energy_above_that_mixture_meV_per_atom": 1}, "notes_on_the_results": {"notes": ["The relaxed crystal is itself among the listed phases, one from the Materials Project, and the Materials Project or the COD lists a sample in its space group.", "No lower state came from starting with parallel or opposed spins.", "Its electrons could fill whole bands, but these overlap the next by at least 0.93 eV."]}, "run_times": {"relaxation_and_ground_state": ["r²SCAN single point, 9 runs (14 atoms): from 14 s (144 k-points, light settings) to 38 s (135 k-points, spin-polarised, light settings) on 4 vCPUs (AMD EPYC), summing to 3.8 min.", "r²SCAN single point, 4 runs: from 14 s (14 atoms, 400 k-points) to 29 s (28 atoms, 90 k-points, spin-polarised, light settings) on 16 vCPUs (AMD EPYC), summing to 89 s.", "r²SCAN relaxation, 2 runs (14 atoms): 13 s (160 k-points, 5 steps) and 19 s (400 k-points, 4 steps) on 16 vCPUs (AMD EPYC).", "r²SCAN single point with band energies (14 atoms, 288 k-points, bands at 204 k-points): 36 s on 16 vCPUs (AMD EPYC).", "Together these used 57 vCPU-minutes."]}}